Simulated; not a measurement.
{"formula": "Rb2Zr3OF12", "space_group": "R-3m", "property": "spin–orbit splittings at the band edges", "method": {"name": "r²SCAN with spin–orbit coupling", "program": "dft", "known_error": "In our tests on 11 semiconductors with no atom heavier than tellurium, r²SCAN's split-off energies were typically 5% under the measured ones (in Carrier and Wei, arXiv:cond-mat/0403409), while its gaps are usually too narrow, and its spin splittings have had only one test against measurement (Sakano et al., arXiv:1205.3005)."}, "notes": ["The bands, and so the gap, were made self-consistent with spin–orbit coupling, with no atom moved.", "The crystal has an inversion, which with time reversal keeps every level twofold, so no band's spins are split.", "Coordinates of k are in the reciprocal axes of the conventional cell.", "The remaining notes are on the crystal's structure and ground state.", "The gap of a halide in r²SCAN is typically 25 to 35% too narrow, by our tests."], "values": {"r²SCAN_gap_without_the_coupling_eV": 6.23, "r²SCAN_gap_with_the_coupling_eV": 6.22, "valence_top_at": "zone-boundary point k = (0, 0, 1.5)", "conduction_bottom_at": "zone-boundary point k = (0, 0, 1.5)", "valence_spin_splitting_meV": 0, "valence_spin_splitting_coefficient_α_eV_Å": 0, "conduction_spin_splitting_meV": 0, "conduction_spin_splitting_coefficient_α_eV_Å": 0}, "structure": {"cell": {"a": 7.741, "c": 29.829}, "sites": [["Rb", "3a", 0, 0, 0], ["Rb", "3b", 0, 0, 0.5], ["Rb", "6c", 0, 0, 0.1371], ["Zr", "18h", 0.151, 0.849, 0.273], ["O", "6c", 0, 0, 0.2876], ["F", "18f", 0.3513, 0, 0], ["F", "18h", 0.1119, 0.8881, 0.5944], ["F", "18h", 0.1439, 0.8561, 0.2065], ["F", "18h", 0.1636, 0.8364, 0.9257]], "relaxed_in": "r²SCAN", "starting_structure": "a measured one from the Crystallography Open Database"}, "ground_state": {"method": "r²SCAN", "program": "dft", "energy_above_hull_meV_per_atom": 0, "magnetic_order": "none"}, "notes_on_the_results": {"notes": ["Without the coupling, neither edge is a threefold level that lies clear of the other bands, so no split-off energy is given."]}, "run_times": {"this_property": ["r²SCAN+SOC single point with band energies (36 atoms, 25 k-points, with a search for the band edges over many further k-points): 29 s on 16 vCPUs (AMD EPYC)."]}}